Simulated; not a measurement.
{"material": "amorphous Ge₂₃As₉Se₆₈", "nominal_atomic_percent": {"As": 9.0, "Ge": 23.0, "Se": 68.0}, "how_its_cells_were_made": "A learned potential (a NEP) cooled 6 melts of about 100 atoms (starting temperature 1200 K) at 0.7 K/ps, under 0.3 GPa, and another, PET-MAD, annealed them. VASP, in r²SCAN+rVV10 without spin, then relaxed each glass's atoms and volume at 0 K. The melts were cooled under a load, which was chosen to bring six trial glasses near their measured densities. So fast a quench leaves more disorder than a real glass has, and the composition may really crystallise or unmix.", "cell": "Number 5 of 6. One cell's values scatter about the glass's.", "atoms_in_the_cell": {"As": 8, "Ge": 23, "Se": 67}, "structure": {"method": "A learned potential's quench, last relaxed in r²SCAN+rVV10 by our DFT code.", "cubic_cell_side_angstrom": 14.497, "positions_angstrom": {"As": [[10.57, 1.25, 11.31], [5.75, 0.47, 7.92], [9.26, 4.2, 7.14], [7.98, 2.9, 0.14], [1.46, 3.14, 6.07], [12.38, 12.34, 11.96], [12.23, 4.13, 8.87], [11.15, 8.36, 1.88]], "Ge": [[4.95, 10.73, 1.17], [14.23, 2.34, 11.89], [12.35, 3.71, 4.28], [4.27, 6.0, 3.63], [6.67, 6.1, 5.61], [2.84, 9.86, 8.67], [13.32, 11.79, 4.31], [13.64, 7.65, 14.41], [8.4, 11.14, 1.36], [4.78, 9.29, 11.05], [0.6, 5.39, 2.6], [7.98, 7.99, 10.51], [2.36, 2.99, 9.54], [10.21, 1.58, 5.07], [7.18, 12.11, 7.24], [3.61, 14.32, 2.52], [5.28, 0.86, 14.1], [0.87, 10.81, 6.4], [10.87, 12.96, 2.87], [12.87, 9.28, 11.02], [8.12, 9.18, 6.81], [8.18, 6.08, 12.95], [2.35, 0.61, 13.75]], "Se": [[8.37, 7.66, 4.97], [9.28, 14.07, 4.26], [3.25, 9.88, 14.21], [13.1, 5.53, 5.62], [3.15, 10.99, 10.74], [13.69, 3.49, 2.38], [13.39, 5.79, 10.24], [3.81, 3.1, 6.55], [0.09, 8.2, 12.28], [5.69, 0.82, 1.93], [4.17, 7.94, 9.16], [4.48, 8.19, 13.13], [3.72, 11.99, 2.76], [4.48, 7.0, 5.8], [3.69, 2.56, 13.47], [12.14, 7.67, 9.4], [3.86, 7.6, 2.01], [11.16, 10.83, 3.92], [9.94, 4.44, 9.47], [11.62, 6.5, 0.3], [7.01, 10.13, 10.74], [7.67, 11.15, 3.51], [7.4, 6.41, 0.65], [2.61, 4.31, 3.3], [0.63, 10.29, 4.11], [10.07, 3.48, 3.62], [9.35, 11.21, 7.01], [5.74, 9.1, 2.7], [6.09, 4.48, 0.18], [0.57, 0.17, 12.21], [5.97, 10.1, 6.8], [1.12, 1.08, 4.84], [12.66, 1.86, 10.03], [1.04, 6.3, 0.46], [13.13, 9.59, 1.15], [8.93, 7.65, 8.39], [6.51, 6.23, 11.24], [3.28, 0.13, 4.89], [9.8, 7.45, 11.95], [12.5, 1.81, 5.7], [0.72, 9.04, 7.99], [8.96, 1.81, 7.06], [11.12, 10.29, 12.27], [3.39, 4.71, 8.24], [3.11, 11.43, 6.87], [3.79, 1.25, 10.34], [9.27, 9.06, 0.53], [0.68, 2.08, 8.18], [13.13, 13.65, 2.82], [13.66, 12.44, 6.57], [1.61, 0.65, 1.5], [12.74, 3.14, 13.53], [6.25, 13.79, 5.83], [10.53, 13.43, 10.79], [7.25, 1.32, 12.94], [1.29, 4.03, 11.45], [6.66, 11.59, 14.29], [9.37, 4.04, 13.06], [3.54, 14.21, 8.58], [11.54, 1.14, 13.55], [13.68, 11.34, 10.15], [13.97, 6.97, 3.98], [4.03, 13.47, 13.37], [7.06, 13.38, 9.22], [6.35, 4.81, 3.64], [6.95, 4.72, 7.53], [10.03, 12.79, 0.69]]}}, "density": {"method": "The volume that VASP's r²SCAN+rVV10 gave after the learned potential's quench.", "known_error": "It was about 4% under the measured density in 32 chalcogenide glasses and films.", "g_per_cm3": 4.12}, "thermal_conductivity": {"method": "Calculated by the harmonic theory of Allen and Feldman, in r²SCAN+rVV10 without spin, by our plane-wave PAW DFT code. That relaxed the cell's atoms again at its volume, to 0.003 eV/Å, and found its force constants by perturbation theory, at 300 eV and Γ. They were interpolated to 4×4×4 wavevectors, with the long-ranged forces of the Born charges. A mode's diffusivity sums its couplings to the others by the heat flux, and we gave that sum's delta function a Gaussian's standard deviation of 0.4 meV, which is four spacings of the lower half of the modes. The modes have Bose–Einstein statistics, and the structure is frozen at every temperature. Anharmonicity, the long free paths of sound waves, any electrons' heat and a film's interfaces are left out.", "known_error": "It usually reads low, and it failed its check on changes. For about 35 chalcogenide glasses and films at room temperature, it gave a median of about 0.75 of the measured value, and 0.6 to 1.15 for eight in ten. Most bulk selenides read about 0.7, as did Ge₂Sb₂Te₅, the best-measured film, while one laboratory's films and two Te-rich glasses mostly read high. It followed the changes among bulk Ge–Ga–Se glasses, but among like tellurides it did worse than assuming none. Other temperatures are unchecked, and many such glasses soften or crystallise below 600 K.", "at_300_k_w_per_m_k": 0.151, "along_x_y_and_z_at_300_k_w_per_m_k": [0.158, 0.146, 0.148], "by_temperature_w_per_m_k": {"100 K": 0.133, "150 K": 0.143, "200 K": 0.147, "250 K": 0.149, "300 K": 0.151, "400 K": 0.152, "500 K": 0.153, "600 K": 0.153}}, "dielectric_response": {"method": "Perturbation theory in r²SCAN+rVV10 by our DFT code, on one shifted k-point, with the ions' part from the harmonic modes at Γ. One soft mode can dominate that part in a cell.", "known_error": "These weren't checked against measurements, and defect levels in a quenched cell's gap can inflate them. In 99 chalcogenide cells the electronic constant was a median 6% above that of a method in VASP, and the static one 9%.", "electronic_dielectric_constant": 6.43, "static_dielectric_constant": 9.32, "mean_born_charges_e": {"As": 1.62, "Ge": 2.4, "Se": -1.02}}, "run_times": ["r²SCAN+rVV10 relaxation, perturbation theory with a field and Allen–Feldman sums in our DFT code (98 atoms): 1,052 s on 16 vCPUs (AMD EPYC)."]}